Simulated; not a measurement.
{"formula": "MgZr5Co6", "space_group": "Immm", "property": "magnetic moments under pressure", "method": {"name": "r²SCAN, from cells of slightly less and more volume with the shape and atoms relaxed, at 0 K", "program": "dft", "known_error": "In our tests of r²SCAN on three strongly magnetic metals, the net moment's fall with pressure was within 12% of the measured one in two of them, but three times too small in YFe₂, and in 29 crystals whose d ln m/d ln V was 1 or more, another meta-GGA found no magnetic order in half, and typically differed by a factor of two in the rest."}, "notes": ["The remaining notes are on the crystal's structure and ground state.", "r²SCAN puts the magnetic metals Cr, Fe and Co too low in energy beside many of their compounds, so one that has been made can seem unstable, most of all where that element is among its competing phases.", "r²SCAN can give a metal moments that are too large, or that the real one lacks, and can choose the wrong order."], "structure": {"cell": {"a": 4.494, "b": 6.364, "c": 13.476}, "sites": [["Mg", "2a", 0, 0, 0], ["Zr", "2d", 0.5, 0, 0.5], ["Zr", "4i", 0, 0, 0.3312], ["Zr", "4j", 0.5, 0, 0.1582], ["Co", "4h", 0, 0.2358, 0.5], ["Co", "8l", 0, 0.2567, 0.171]], "relaxed_in": "r²SCAN", "starting_structure": "a calculated one from the Alexandria database"}, "values": {"log_moment_slope_with_log_volume": 1.65, "hydrostatic_bulk_modulus_GPa": 129}, "ground_state": {"method": "r²SCAN", "program": "dft", "energy_above_hull_meV_per_atom": 4, "magnetic_order": "ferromagnetic"}, "notes_on_the_results": {"notes": ["With 2% less and more volume (steps of 0.02 in ln V), and the shape and atoms relaxed, in the same magnetic order, the pressure changes by +2.68 and −2.46 GPa, which is a bulk modulus of 129 GPa. Each 1% of volume changes a by 0.33%, b by 0.35% and c by 0.33%.", "The integral of the spin density's size, which is 0.97 μB per atom, changes by −3.28% when squeezed and by +3.30% when stretched, so d ln m/d ln V is 1.65. The net moment changes by +0.010 and −0.011 μB per formula unit."]}, "run_times": {"this_property": ["r²SCAN relaxation in a fixed cell, 6 runs (12 atoms, 480 k-points, spin-polarised): from 16 s (2 steps) to 81 s (3 steps) on 16 vCPUs, summing to 4.4 min."]}}